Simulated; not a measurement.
{"subject": "Diffusion of one W adatom on Fe(110)", "series": ["Adatoms on Fe(110), in which the adatom changes", "W adatoms on metals' bcc (110) faces, in which the substrate's metal changes"], "substrate": "The cell has Fe₆₄ and one adatom, in 9.91 × 9.91 Å at 109°, and is 21.6 Å high. It was cut from the bcc crystal (a = 2.861 Å in RPBE), with close-packed rows along x, and its lowest 32 atoms are held. In RPBE the slab's moments of over 0.3 μB are all parallel. The clean slab was relaxed in each semilocal method, also from one random shake, which found nothing lower by over 0.02 eV. No other reconstruction was tried, whatever the real face does.", "method": {"RPBE": "Plane-wave PAW in the DFT code, with a cutoff of 420 eV (the middle of a smooth one), 3 × 3 k-points centred on Γ, Gaussian smearing of 0.15 eV extrapolated to zero, and a dipole correction. Spin is collinear, with a free moment. Each site and saddle is converged to 0.03 eV/Å on DFT's own forces, and each saddle's DFT curvature along its path is negative or nearly zero, unless a doubt says otherwise. Forces had an SCF tolerance of 1e-6 eV an atom, which is looser than the default. Each energy had the default, and the program's search for lower electronic states. In a magnetic slab that search keeps the order of the slab's moments.", "r²SCAN+rVV10": "Converged in the same way at its own lattice constant (-0.2%), with a cutoff of 510 eV. Its points began at RPBE's, and it had no search of its own for other sites or paths.", "search": "The learned potential PET-OMat-S v1.0.0, corrected to this case's 9 RPBE points, proposed the structures. From 6 unlike places it found 1 site and traced 2 paths between sites, and 1 exchange with one surface atom, of which DFT followed the lowest if it came within about 0.6 eV of the hops. Every energy here is DFT's, but which sites a saddle joins, and the stability of each point in other directions, rest on that corrected potential. An exchange that DFT didn't follow can still end far below the adatom's lowest site.", "left_out": "The energies have no zero-point or thermal part, and no spin–orbit coupling. The cell is neutral, and the surface has no defects but those named."}, "known_errors": ["Against 87 measured barriers on flat faces, mostly of metals, r²SCAN+rVV10's median error is 26% (0.08 eV), more often too high than too low, which misses our mark of 20%. Between cases that share an adatom or a substrate and differ by over 0.1 eV, it has the right order in 169 of 186 pairs, with a mean error of 47% of the mean difference. The measurements have errors too, and those of different laboratories sometimes differ severalfold. On the 67 that all three have, the median errors are 25% in r²SCAN+rVV10, 26% in PBEsol and 19% in RPBE.", "Against 26 measured adsorption energies of metal atoms, nearly all on metals, r²SCAN+rVV10's median error is 26% (0.53 eV; always guessing the measured median gives 15%), and it binds too strongly in 21. That misses our mark of 10%.", "A harder search from other starts, begun on another potential, was made for 24 random cases of this sort. It changed none of 31 barriers by over 0.03 eV, and 2 more had a value in only one of the searches. Rearranged structures are only met by chance, and it met one over 0.1 eV below the usual search's lowest in 1 of those cases. In one its lowest site was 1.6 eV (20%) higher.", "In 15 random cases on flat metals, two more layers with a finer k-mesh and more vacuum changed barriers by a mean of 0.01 eV (2% of their mean size) and at most 0.03 eV, and adsorption energies by a mean of 0.04 eV (1% or less of their mean size) and at most 0.14 eV. In 1 case the larger cell gave no barrier. In one more the two cells' lowest sites were unlike structures, 2.8 eV apart.", "In 11 random cases on flat metals, a wider cell changed barriers by a mean of 0.01 eV (3% of their mean size) and at most 0.07 eV, and adsorption energies by a mean of 0.04 eV (1% of their mean size) and at most 0.11 eV. In one more the two cells' lowest sites were unlike structures, 1.1 eV apart."], "meanings": "An adsorption energy is from the clean slab and the free atom, and is negative where the atom binds. A barrier for hopping is the highest saddle on the lowest route that was found from the adatom's lowest site to a copy of it, less that site's energy. A structure counts as rearranged, and not as a site, if an atom of the slab has left its place, or if the adatom lies over 2 Å below where it would touch the slab from above (by covalent radii).", "energies_eV": {"barrier for hopping, in the easiest direction": {"RPBE": 0.298, "r²SCAN+rVV10": 0.318}, "adsorption energy": {"RPBE": -6.007, "r²SCAN+rVV10": -6.112}}, "rates_per_second": {"about": "At 25, 100, 250 and 400 °C, for crossing one copy of that saddle from the site that its barrier counts from, by transition-state theory with no tunnelling or recrossing. Every method takes RPBE's prefactors, which treat the adatom alone, on a held slab, as a quantum harmonic oscillator. The prefactors haven't been checked against measurements, and an error of 0.1 eV in a barrier changes a rate 49-fold at 25 °C and 5.6-fold at 400 °C.", "hopping, in the easiest direction": {"prefactor": "9.2e11, 9.2e11, 9.2e11, 9.2e11 (from vibrations of 1.0, 2.7 and 5.0 THz at the site, and 2.9 and 5.3 THz across the saddle)", "RPBE": "8.4e6, 8.7e7, 1.2e9, 5.4e9", "r²SCAN+rVV10": "3.9e6, 4.7e7, 7.9e8, 3.8e9"}}, "routes_in_RPBE": {"barrier for hopping, in the easiest direction": "Routes of this height span the whole plane. On the corrected potential one of them has 1 move, of 2.5 Å, and advances by (0.8, -2.3) Å."}, "sites_and_saddles_in_RPBE": {"lowest site": {"place": "a long bridge (the lattice's own site)", "nearest_neighbours_A": "2 Fe at 2.25, 1 Fe at 2.50, 1 Fe at 2.51", "height_over_the_clean_slab's_outermost_atom_A": 1.58, "most_displaced_atom_of_the_slab": "Fe, by 0.12 Å", "adatom's_Bader_charge_e": 0.12, "adatom's_Hirshfeld_moment_muB_along_the_top_layer's": -1.27, "change_in_the_work_function_eV": -0.51, "atoms_around_the_adatom_A": "W 0.00 0.00 0.00; Fe 0.87 1.23 -1.66; Fe -0.87 -1.23 -1.66; Fe -1.62 1.15 -1.53; Fe 1.63 -1.15 -1.52; Fe 0.00 0.00 -3.63; Fe -0.01 3.48 -1.55; Fe -3.29 -1.15 -1.55; Fe 0.02 -3.49 -1.55; Fe 3.29 1.15 -1.55"}, "saddle of the hop": {"energy_over_the_lowest_site_eV": 0.298, "place": "a short bridge", "nearest_neighbours_A": "2 Fe at 2.18", "height_over_the_clean_slab's_outermost_atom_A": 1.59, "most_displaced_atom_of_the_slab": "Fe, by 0.17 Å", "adatom's_Bader_charge_e": 0.13, "adatom's_Hirshfeld_moment_muB_along_the_top_layer's": -1.15, "change_in_the_work_function_eV": -0.49, "adatom's_rough_share_of_the_motion_along_the_path": 0.96, "atoms_around_the_adatom_A": "W 0.00 0.00 0.00; Fe 1.34 -0.04 -1.71; Fe -1.34 0.04 -1.71; Fe 0.39 2.24 -1.51; Fe -0.39 -2.24 -1.51; Fe 2.08 -2.34 -1.56; Fe -2.08 2.34 -1.56; Fe 0.41 -1.18 -3.65; Fe -0.41 1.18 -3.65; Fe 2.87 2.31 -1.59; Fe -2.87 -2.31 -1.58; Fe 3.72 -0.03 -1.56; Fe -3.72 0.03 -1.56"}}, "clean_surface": {"work_function_eV": {"RPBE": 4.62, "r²SCAN+rVV10": 4.99}, "top_layer's_d_band_centre_from_the_Fermi_level_eV": {"RPBE": {"Fe": -0.7}}, "largest_Hirshfeld_moment_of_an_atom_muB": {"RPBE": 2.73, "r²SCAN+rVV10": 2.88}}, "free_atom": {"moment_muB": {"RPBE": 6.0, "r²SCAN+rVV10": 6.0}, "note": "Each is that method's lowest state, while the real atom has 4 unpaired electrons (by ASE's table)."}, "run_times": ["r²SCAN+rVV10 relaxation of a bulk metal in the DFT code (1 atoms): 10 s on 8 vCPUs (AMD EPYC).", "r²SCAN+rVV10 relaxation of a clean slab (64 atoms): 313 s on 16 vCPUs (AMD EPYC).", "RPBE relaxation of a bulk metal in the DFT code (1 atoms): 7 s on 8 vCPUs (AMD EPYC).", "RPBE relaxation of a clean slab, 2 runs (64 atoms): 170 to 349 s each on 16 vCPUs (Intel Xeon).", "search for sites and paths on the learned potential PET-OMat-S v1.0.0 (65 atoms): 194 s on 8 vCPUs (Intel Xeon).", "RPBE single points that steer the search in the DFT code, 2 runs (65 atoms): 18 to 21 s each on one H100.", "search for sites and paths on the learned potential PET-OMat-S v1.0.0, corrected to the DFT points so far, 2 runs (65 atoms): 171 to 215 s each on 8 vCPUs (AMD EPYC, Intel Xeon).", "RPBE points that settle a minimum, and its search for lower states, in the DFT code (65 atoms): 31 s on one H100.", "RPBE points that settle a saddle, and its search for lower states, in the DFT code (65 atoms): 34 s on one H100.", "RPBE single point of a clean slab, with the search for lower states, in the DFT code (64 atoms): 142 s on 16 vCPUs (AMD EPYC).", "RPBE states of a free atom in the DFT code (1 atoms): 13 s on 8 vCPUs (AMD EPYC).", "RPBE single points for the adatom's vibrations in the DFT code, 2 runs (65 atoms): 39 to 43 s each on one H100.", "r²SCAN+rVV10 single point of a clean slab, with the search for lower states, in the DFT code (64 atoms): 958 s on 16 vCPUs (Intel Xeon).", "r²SCAN+rVV10 states of a free atom in the DFT code (1 atoms): 32 s on 8 vCPUs (AMD EPYC).", "r²SCAN+rVV10 points that settle a minimum, and its search for lower states, in the DFT code (65 atoms): 34 s on one H100.", "r²SCAN+rVV10 points that settle a saddle, and its search for lower states, in the DFT code (65 atoms): 46 s on one H100."]}